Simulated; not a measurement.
{"subject": "Segregation of Ge to the coincidence interface of Cu(111) with β-Si3N4(0001)", "series": ["Guests at the coincidence interface of Cu(111) with β-Si3N4(0001), in which the guest changes", "Ge at the interfaces of Cu (fcc), in which the other material or the faces that meet changes"], "method": "Plane-wave PAW r²SCAN, at a cutoff of 510 eV, with no spin–orbit coupling, zero-point energy or entropy. The periodic cell has 116 sites and one guest for every 0.50 nm² of the interface, 7.6 Å from its images. Its size is fixed, and its second interface, whose atoms are held, is 14.0 Å away across the Cu. The learned potential PET-MAD proposed forms at the interface from 20 starts. r²SCAN relaxed 6 of those forms, mostly the likeliest to be lowest. The perfect crystal, in a cell of 108 sites, was searched likewise. The starts had the guest both on sites and in holes, and an atom that it replaces goes to the perfect crystal. A guest beside a vacancy wasn't tried, and a large one may lie lower there. Nor was it tried on the sites of the Si3N4 or inside that, where it may lie lower. Relaxations ran to 0.015 eV/Å, looser than the program's default, on 6 k-points with a Gaussian smearing of 0.25 eV. Each energy is a single point on 42 k-points, at a smearing of 0.15 eV, with a search for lower electronic states, extrapolated to no smearing. In those the program solves a few k-points and interpolates to the rest, which isn't its default, and the search's trials take a coarser mesh. The other cells' meshes are about as dense. The other methods are such single points on r²SCAN's lowest structures, scaled to their own volume of Cu: PBEsol (480 eV, lengths × 0.9964) and RPBE (480 eV, lengths × 1.0269). Neighbours are an element's atoms up to 1.25 times as far as its nearest. A segregation energy is a form's energy less that of the guest's lowest form in the perfect crystal, so a negative one means that the interface binds it. Whether the guest would dissolve or precipitate isn't tested.", "known_errors": "In our tests on 6 cases at interfaces, twice the area moved the lowest segregation energy by 0.04 eV on average (8% of the mean size, and at most 0.11 eV), and the change in the work of separation by 0.07 eV on average (8% of the mean size, and at most 0.18 eV). Harder searches on other potentials found a form over 0.05 eV lower, in the bulk or at the interface, in none of 20 random cases, and on the faces in 4 of 20. None of those tests had a compound wire or SiO2. ", "lab_check": "Too few measurements could be compared to pass or fail our segregation energies at interfaces. Against the only one, a loosely measured enthalpy at Al's interface with Al₂O₃, r²SCAN bound the guest too weakly, by 57% of the measured size.", "clean_interface": {"method": "r²SCAN", "surface_cells_of_wire_and_partner": [9, 1], "angle_between_their_shortest_lattice_vectors_deg": 0.0, "wire_strain_percent": 0, "partner_principal_strains_percent": [-0.3, -0.3], "wire_thickness_A": 14.0, "partner_thickness_A": 11.8, "wire_atoms_in_a_full_layer": 9, "wire_atoms_added_at_the_interface": -3, "wires_outer_layers": [{"atoms": 6, "spacing_from_the_partners_first_layer_A": 1.36}], "pairs_across_the_interface": {"Cu-N": {"shortest_A": 2.0, "within_2.44_A": {"pairs_per_nm2": 12.0, "mean_A": 2.01}}, "Cu-Si": {"shortest_A": 2.43, "within_2.92_A": {"pairs_per_nm2": 12.0, "mean_A": 2.51}}}, "work_of_separation_J_m2": 2.74, "parted_face": "The faces keep the interface's own arrangement or number of atoms, so they aren't both perfect.", "work_of_adhesion_against_a_perfect_face_J_m2": 2.17, "work_of_parting_one_layer_within_the_wire_J_m2": 2.68, "found_by": "learned potentials' searches over translations and the number of the wire's atoms, with the lowest forms relaxed in r²SCAN. The orientation and termination were chosen, and the interface was kept sharp."}, "in_the_perfect_crystal": [{"form": "in place of Cu", "r²SCAN": {"site_without_the_guest": {"neighbours": "12 Cu at a mean 2.53 Å", "Voronoi_volume_A3": 11.4}, "guest_to_neighbours_A": {"Cu": [2.55, 2.55, 2.55, 2.55, 2.55, 2.55, 2.55, 2.55, 2.55, 2.55, 2.55, 2.55]}, "guest_Voronoi_volume_A3": 11.8, "largest_move_of_the_host_A": 0.03, "guest_Bader_charge_e": -0.04}}], "at_the_interface": [{"form": "in place of Cu, 2.8 Å from the plane (the roomiest site)", "such_places_per_nm2": 6.02, "r²SCAN": {"site_without_the_guest": {"neighbours": "10 Cu at a mean 2.51 Å", "Voronoi_volume_A3": 13.0}, "guest_to_neighbours_A": {"Cu": [2.5, 2.5, 2.51, 2.51, 2.52, 2.53, 2.53, 2.55, 2.56, 2.58]}, "guest_Voronoi_volume_A3": 13.2, "largest_move_of_the_host_A": 0.07, "guest_Bader_charge_e": -0.03, "segregation_energy_eV": -0.3}}, {"form": "in place of Cu, 2.7 Å from the plane", "such_places_per_nm2": 6.02, "r²SCAN": {"site_without_the_guest": {"neighbours": "11 Cu at a mean 2.53 Å", "Voronoi_volume_A3": 12.3}, "guest_to_neighbours_A": {"Cu": [2.4, 2.5, 2.51, 2.54, 2.58, 2.58, 2.6, 2.6, 2.6, 2.6, 2.61]}, "guest_Voronoi_volume_A3": 12.6, "largest_move_of_the_host_A": 0.06, "guest_Bader_charge_e": -0.03, "segregation_energy_eV": -0.04}}, {"form": "in place of Cu, 2.7 Å from the plane (the tightest site)", "such_places_per_nm2": 6.02, "r²SCAN": {"site_without_the_guest": {"neighbours": "12 Cu at a mean 2.53 Å", "Voronoi_volume_A3": 11.4}, "guest_to_neighbours_A": {"Cu": [2.51, 2.52, 2.52, 2.54, 2.54, 2.55, 2.56, 2.57, 2.57, 2.58, 2.58, 2.58]}, "guest_Voronoi_volume_A3": 11.7, "largest_move_of_the_host_A": 0.06, "guest_Bader_charge_e": -0.08, "segregation_energy_eV": -0.03}}, {"form": "in place of Cu, 0.7 Å from the plane", "such_places_per_nm2": 6.02, "r²SCAN": {"site_without_the_guest": {"neighbours": "1 N at a mean 2.00 Å, 7 Cu at a mean 2.52 Å and 2 Si at a mean 2.69 Å", "Voronoi_volume_A3": 12.2}, "guest_to_neighbours_A": {"N": [2.0], "Cu": [2.44, 2.45, 2.5, 2.58, 2.6, 2.62, 2.63], "Si": [2.47, 3.07]}, "guest_Voronoi_volume_A3": 12.5, "largest_move_of_the_host_A": 0.14, "guest_Bader_charge_e": 0.25, "segregation_energy_eV": -0.02}}, {"form": "in place of Cu, 0.7 Å from the plane", "such_places_per_nm2": 6.02, "r²SCAN": {"site_without_the_guest": {"neighbours": "1 N at a mean 2.01 Å, 7 Cu at a mean 2.57 Å and 3 Si at a mean 2.94 Å", "Voronoi_volume_A3": 12.8}, "guest_to_neighbours_A": {"N": [2.03], "Cu": [2.44, 2.45, 2.45, 2.59, 2.62, 2.63, 2.71], "Si": [2.77, 3.12, 3.22]}, "guest_Voronoi_volume_A3": 13.0, "largest_move_of_the_host_A": 0.14, "guest_Bader_charge_e": 0.38, "segregation_energy_eV": 0.3}}, {"form": "interstitial, 1.4 Å from the plane", "such_places_per_nm2": 6.02, "r²SCAN": {"nearest_site_of_the_clean_cell_A": 1.85, "guest_to_neighbours_A": {"Cu": [2.23, 2.27, 2.34, 2.37, 2.41, 2.78], "Si": [2.29], "N": [2.81, 2.93]}, "guest_Voronoi_volume_A3": 12.2, "largest_move_of_the_host_A": 0.43, "guest_Bader_charge_e": -0.31, "segregation_energy_eV": 1.13}}], "lowest_form": {"segregation_energy_eV": {"r²SCAN": -0.3, "PBEsol": -0.28, "RPBE": -0.29}, "agreement": "The methods agree on the sign. In r²SCAN, PBEsol and RPBE the interface binds the guest. They span 0.02 eV, or 7% of the largest."}, "cohesion": {"method": "The cell is parted between its two materials by 13 Å of vacuum, with a dipole correction, and relaxed. The change in the work of separation is the guest's energy on the faces less that in its lowest form at the interface (Rice and Wang's measure), so a positive one strengthens it and a negative one embrittles it. This is ideal brittle parting, with no plasticity, and it matters only as far as the guest gathers there. r²SCAN relaxed 7 of the potential's forms on the faces. Some places that would also draw an added Cu atom out of the perfect crystal aren't counted for an added guest. The two materials stay joined at the cell's second interface.", "lab_check": "This sort missed its lab check, of the sign of a guest's effect on adhesion. With the guest in the lowest form that counted on either face, r²SCAN (in some cases r²SCAN+rVV10) had the right sign in 12 of 13 cases where it lowers a measured adhesion, and in 6 of 11 where it raises one (3 of 11 before we found values on oxides' faces unsound, and stopped counting them). With the guest kept on the wire's face those were 9 of 13 and 9 of 11. Most of the measurements are loose, and a bare face can be far more reactive than a real one.", "doubts": ["Some of these results are doubtful; see the notes after them."], "with_the_guest_on_the_face_of_the_wire": {"form": "in place of Cu, in the outermost plane of the face of Cu", "r²SCAN": {"site_without_the_guest": {"neighbours": "7 Cu at a mean 2.49 Å"}, "guest_to_neighbours_A": {"Cu": [2.51, 2.52, 2.52, 2.52, 2.53, 2.55, 2.59]}, "largest_move_of_the_host_A": 0.06, "guest_Bader_charge_e": -0.11, "change_in_work_function_eV": 0.2, "segregation_energy_eV": -0.96}, "change_in_work_of_separation_eV_per_guest": {"r²SCAN": -0.66, "PBEsol": -0.61, "RPBE": -0.41}}, "with_the_guest_on_the_face_of_the_other_material": {"form": "added, 0.9 Å beyond the outermost plane of the face of Si3N4", "r²SCAN": {"guest_to_neighbours_A": {"N": [2.06, 2.15], "Si": [2.61, 2.76]}, "largest_move_of_the_host_A": 0.74, "guest_Bader_charge_e": 0.78, "change_in_work_function_eV": -0.86}}, "notes_on_the_results": {"doubts": ["Relaxed again without the guest, the host of the form on the Si3N4 ends in another form, 0.19 eV below the clean parted cell in r²SCAN. The guest's energies there count from that host. If it takes that form only once the guest has gone, they're too high by as much.", "The clean Cu parts more easily within itself, so this isn't where the joint would break, and its own atoms may also gain by staying on the other face.", "So its faces are metastable, and the value of a guest that disturbs them is unsure by up to about 0.7 eV.", "The bare Si3N4 is rough and soft. "]}}, "structure": {"about": "The lowest form at the interface, relaxed in r²SCAN, in Å, from the guest outwards. The interface is normal to z.", "cell": [[7.585, 0.0, 0.0], [-3.792, 6.569, 0.0], [0.0, 0.0, 25.863]], "atoms": "Ge 0.00 0.00 0.00; Cu -1.25 2.17 0.00; Cu 1.19 -0.71 2.08; Cu 1.28 2.16 0.08; Cu -2.51 -0.01 0.00; Cu 0.01 -1.48 -2.04; Cu 1.30 0.72 -2.04; Cu -1.27 0.72 -2.07; Cu -1.26 -2.21 0.08; Cu 1.29 -2.21 0.05; Cu 2.58 -0.04 0.05; Cu -0.06 -2.85 2.11; Cu 0.02 2.91 -2.04; Cu -2.53 -1.50 -2.02; Cu 2.55 -1.48 -2.06; N -1.24 0.69 3.32; Cu 2.71 1.43 2.10; Si -0.97 -1.04 3.46; N 1.46 0.70 3.49; Si 0.12 1.80 3.45; Cu -3.76 2.16 0.07; Cu 0.01 1.43 -4.10; Cu -2.52 2.91 -2.02; Cu -1.25 -0.75 -4.10; Cu -3.79 0.71 -2.04; Cu 1.27 -0.75 -4.12; Cu 3.78 -2.22 0.05; Cu 2.54 -3.04 2.09; Cu 3.91 -0.72 2.08; N -2.59 -1.65 3.50; Si -2.87 1.32 3.45; Cu -2.52 1.44 -4.10; Cu 0.01 -2.94 -4.08; Cu 2.54 1.44 -4.09; N -0.22 -1.52 4.96; N -2.59 3.03 3.50; Si 2.33 0.22 4.91; N 0.16 2.68 4.96; Cu 3.81 -0.74 -4.11; Cu 2.54 -2.95 -4.11; Si 1.17 -2.55 4.92; N 2.55 -1.50 4.83; Cu -5.04 2.90 -2.00; Cu 0.00 -0.02 -6.20; Cu 5.00 -3.08 2.09; N -3.67 0.91 4.96; N -1.24 0.69 6.36; Si -1.05 -1.02 6.40; N 1.54 0.70 6.39; Si 0.14 1.72 6.39; Cu 1.27 2.17 -6.14; Cu -1.24 -2.21 -6.14; Cu -1.25 2.14 -6.19; Cu 2.54 -0.02 -6.16; Cu 1.27 -2.23 -6.16; Cu -2.49 -0.02 -6.19; Si 4.15 -2.16 4.91; N -2.63 -1.72 6.39; Si -2.83 1.38 6.39; Cu 5.07 -2.94 -4.09; Cu -3.77 2.15 -6.14; Cu 3.82 -2.22 -6.15; N -2.64 3.10 6.39; N -0.24 -1.51 7.85; Si 2.35 0.22 7.84; N 0.16 2.66 7.85; Si 1.16 -2.53 7.84; Cu 1.25 0.73 -8.20; Cu 0.02 -1.48 -8.22; N 2.55 -1.50 7.83; Cu -1.24 0.70 -8.50; Cu -2.46 -1.48 -8.20; Cu 2.55 -1.49 -8.19; Cu 0.01 2.87 -8.22; N -3.66 0.92 7.85; Cu -2.51 2.84 -8.20; Cu -3.76 0.69 -8.22; Si 4.13 -2.18 7.84; N -1.25 0.69 9.31; Si -1.05 -1.02 9.31; N 1.54 0.71 9.29; Si 0.14 1.72 9.31; N -2.63 -1.73 9.29; Si -2.83 1.38 9.31; Cu -5.04 2.88 -8.16; N -2.65 3.10 9.29; Cu 1.28 -0.65 -10.20; Cu 2.50 1.45 -10.18; Cu 0.02 -3.01 -10.18; Cu -1.18 -0.84 -10.56; Cu 0.05 1.52 -10.56; N -0.24 -1.51 10.76; Cu 2.45 -3.02 -10.20; Cu 3.91 -0.82 -10.20; Cu -2.60 1.40 -10.56; Si 2.35 0.22 10.74; N 0.16 2.66 10.76; Si 1.16 -2.52 10.74; N 2.55 -1.50 10.76; N -3.65 0.92 10.76; Si 4.13 -2.19 10.74; Cu 5.12 -2.92 -10.18; N -0.23 -1.51 -12.19; N 1.53 0.71 12.19; Si -1.04 -1.02 12.24; N -1.25 0.69 12.27; Si 0.13 1.73 12.24; Si 2.35 0.26 -12.23; N 0.15 2.68 -12.19; Si 1.12 -2.54 -12.23; N -2.62 -1.72 12.19; N 2.55 -1.50 -12.23; Si -2.83 1.37 12.24; N -3.66 0.91 -12.19; N -2.65 3.09 12.19; Si 4.16 -2.21 -12.23"}, "run_times": ["relaxations with the learned potential PET-MAD, which propose the guest's sites, 3 runs (108 to 116 atoms): 174 to 200 s each on 16 vCPUs (AMD EPYC).", "r²SCAN relaxation, 23 runs (108 to 117 atoms): 93 to 763 s each on 8 vCPUs (AMD EPYC, Intel Xeon, Intel Xeon 6975P-C).", "r²SCAN single point, with a search for lower electronic states, in the DFT code, 3 runs (108 to 116 atoms): 29 to 62 s each on one H200.", "r²SCAN single point, with a search for lower electronic states, in the DFT code, 7 runs (108 to 117 atoms): 425 to 2,880 s each on 16 vCPUs (AMD EPYC, Intel Xeon).", "PBEsol stresses of the perfect crystal, for its lattice, in the DFT code (1 atoms): 4 s on 16 vCPUs (AMD EPYC).", "PBEsol single point, with a search for lower electronic states, in the DFT code (108 atoms): 356 s on 16 vCPUs (Intel Xeon).", "PBEsol single point, with a search for lower electronic states, in the DFT code, 2 runs (108 to 116 atoms): 22 to 25 s each on one H200.", "RPBE stresses of the perfect crystal, for its lattice, in the DFT code (1 atoms): 5 s on 16 vCPUs (AMD EPYC).", "RPBE single point, with a search for lower electronic states, in the DFT code (108 atoms): 373 s on 16 vCPUs (Intel Xeon).", "RPBE single point, with a search for lower electronic states, in the DFT code, 6 runs (108 to 117 atoms): 22 to 32 s each on one H100.", "PBEsol single point, with a search for lower electronic states, in the DFT code, 6 runs (116 to 117 atoms): 20 to 35 s each on one H100.", "RPBE single point, with a search for lower electronic states, in the DFT code, 2 runs (116 atoms): 24 to 31 s each on one H200.", "r²SCAN single point, with a search for lower electronic states, in the DFT code, 4 runs (116 to 117 atoms): 42 to 51 s each on one H100."]}